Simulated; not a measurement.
{"formula": "Ba2Pt2Ag", "space_group": "Immm", "property": "surface energy and work function", "of": {"face": "(1 0 1)", "termination": "half a plane of Ag, with Ba at 0.84 Å beneath it as cut"}, "method": {"name": "r²SCAN on a slab", "program": "dft", "known_error": "In our r²SCAN tests, work functions were 0.2 eV too low on average and up to 0.7 (37 faces of 16 crystals), and five elements' mean surface energies within 21% of measurement; compounds' are untested."}, "notes": ["The surface stress is rough: in our test on one face of a metal, it went from 0.8 to 1.9 N/m with the mesh and the thickness.", "The cut leaves half of one plane on each side, and a face that ends in a whole plane can have very different values.", "The cut breaks 13.1 Ba–Ag (3.41 to 3.78 Å), 13.1 Ba–Pt (3.36 Å), 9.8 Ba–Ba (3.68 to 3.90 Å) and 6.5 Pt–Ag (2.82 Å) bonds per nm², for the two new faces together.", "The slab is bare and stoichiometric. A learned potential (PET-OMat) chose its cut and starting positions, from which r²SCAN relaxed it. A reconstruction may have been missed, and no other thickness was tried.", "The values leave out spin–orbit coupling."], "caution": "Some of these results are doubtful; see the notes after them.", "values": {"surface_energy_J_per_m2": 0.66, "work_function_eV": 2.33, "tensile_surface_stress_averaged_over_directions_N_per_m": 1.4, "outer_atoms_move_out_from_slab_middle_A": {"Ag": -0.26}}, "structure": {"cell": {"a": 4.844, "b": 5.736, "c": 9.483}, "sites": [["Ba", "4i", 0, 0, 0.3059], ["Pt", "4g", 0, 0.2531, 0], ["Ag", "2b", 0, 0.5, 0.5]], "relaxed_in": "r²SCAN", "starting_structure": "a calculated one from the Alexandria database", "slab": {"atoms": 40, "thickness_A": 17.3, "surface_cell": {"a": 6.05, "b": 10.12, "gamma": 93.4}}}, "ground_state": {"method": "r²SCAN", "program": "dft", "energy_above_hull_meV_per_atom": 28, "magnetic_order": "none"}, "notes_on_the_results": {"notes": ["Those differ slightly, which adds to the error of any difference between the runs, and can by itself fail a check.", "Another cut of this face gives 0.69 J/m², as the mean of its two sides."]}, "run_times": {"this_property": ["The learned potential PET-OMat, first guess at the structure, which DFT may not use (5 atoms): 10 s on 4 vCPUs (AMD EPYC).", "The learned potential PET-OMat, screening and relaxations of candidate slabs, 3 runs (at most 112 atoms): from 29 s (1 face) to 2.4 min (12 faces) on 16 vCPUs (AMD EPYC), summing to 3.8 min.", "r²SCAN relaxation in a fixed cell, 5 runs (cell with vacuum): from 44 s (15 atoms, 56 k-points, 4 steps) to 2.9 min (40 atoms, 24 k-points, 6 steps) on 16 vCPUs (Intel Xeon), summing to 6.9 min.", "r²SCAN single point (15 atoms, 120 k-points, cell with vacuum): 44 s on 16 vCPUs (Intel Xeon).", "r²SCAN single point, 2 runs (5 atoms): 67 s (1,600 k-points) and 2.2 min (1,680 k-points) on 4 vCPUs (Intel Xeon).", "r²SCAN single point, 7 runs: from 47 s (5 atoms, 2,016 k-points) to 3.3 min (40 atoms, 54 k-points, cell with vacuum) on 16 vCPUs (Intel Xeon), summing to 11 min.", "Together these used 6.2 vCPU-hours.", "These runs were for 5 cuts of its faces together."]}}